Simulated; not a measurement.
{"formula": "LaAgZnAs2", "space_group": "P3m1", "property": "surface energy and band edges", "of": {"face": "(1 0 -1 3)", "terminations": ["Zn, with As at 0.10 Å beneath it as cut", "AgAs, with La at 0.77 Å beneath it as cut"]}, "method": {"name": "r²SCAN on a slab", "program": "dft"}, "notes": ["The slab's two sides differ, so its energy and stress are their means, and any pair of numbers is in the order of the terminations.", "The slab is bare and stoichiometric. A learned potential (PET-OMat) chose its cut."], "caution": "Some of these results are doubtful; see the notes after them.", "structure": {"cell": {"a": 4.334, "c": 7.013}, "sites": [["La", "1a", 0, 0, 0], ["Ag", "1b", "1/3", "2/3", 0.3516], ["Zn", "1c", "2/3", "1/3", 0.6082], ["As", "1b", "1/3", "2/3", 0.7359], ["As", "1c", "2/3", "1/3", 0.2401]], "relaxed_in": "r²SCAN", "starting_structure": "a calculated one from the Materials Project", "slab": {"atoms": 45, "thickness_A": 17.9, "surface_cell": {"a": 4.33, "b": 13.44, "gamma": 80.7}}}, "values": {"mean_surface_energy_J_per_m2": null, "ionisation_energy_eV": null, "electron_affinity_eV": null}, "ground_state": {"method": "r²SCAN", "program": "dft", "energy_above_hull_meV_per_atom": 23, "magnetic_order": "none"}, "notes_on_the_results": {"notes": ["As cut, the slab has an electric field inside, from a polar cut or from charge that passes between its sides, and it wasn't relaxed. Another termination of this face needn't have one. Such a field tilts a slab's levels, and makes its energy depend on its thickness. So its figures are unreliable, and none is given as a value.", "The cut breaks 5.2 Ag–As (2.62 to 2.70 Å), 5.2 Zn–As (2.58 to 2.66 Å) and 3.5 La–As (3.02 to 3.11 Å) bonds per nm², besides 8.7 Ag–Zn (3.08 Å) and 3.5 La–Ag (3.51 Å) contacts, for the two new faces together.", "The remaining notes are on the crystal's structure and ground state.", "At its size, the gap in r²SCAN is typically 20 to 40% too narrow, by our tests, and can be under half the real one."], "on_the_method": {"known_error": "None applies, since it gives no value."}}, "run_times": {"this_property": ["The learned potential PET-OMat, first guess at the structure, which DFT may not use (5 atoms): 8 s on 4 vCPUs (AMD EPYC).", "The learned potential PET-OMat, screening and relaxations of candidate slabs, 5 runs (at most 128 atoms): from 31 s (1 face) to 3.2 min (12 faces) on 16 vCPUs (AMD EPYC), summing to 6.6 min.", "r²SCAN single point, 11 runs: from 27 s (30 atoms, 21 k-points, cell with vacuum) to 7.4 min (45 atoms, 65 k-points, cell with vacuum) on 16 vCPUs (Intel Xeon), summing to 20 min.", "r²SCAN single point, 10 runs: from 11 s (5 atoms, 245 k-points) to 2.0 min (5 atoms, 1,820 k-points) on 4 vCPUs (Intel Xeon), summing to 6.7 min.", "r²SCAN relaxation in a fixed cell, 4 runs (cell with vacuum, 5 steps): from 49 s (30 atoms, 12 k-points) to 99 s (40 atoms, 18 k-points) on 16 vCPUs (Intel Xeon), summing to 4.3 min.", "r²SCAN single point with band energies, 2 runs (cell with vacuum): 2.1 min (45 atoms, 16 k-points, bands at 20 k-points) and 3.2 min (40 atoms, 21 k-points, bands at 21 k-points) on 16 vCPUs (Intel Xeon).", "r²SCAN single point with band energies, 2 runs (5 atoms, bands at 1 k-point): 10 s (144 k-points) and 10 s (196 k-points) on 4 vCPUs (Intel Xeon).", "HSE06 single point (5 atoms, 144 k-points): 13 s on 16 vCPUs (AMD EPYC).", "HSE06 single point, 2 runs (30 atoms, cell with vacuum): 98 s (9 k-points) and 4.3 min (8 k-points) on 16 vCPUs (Intel Xeon).", "Together these used 12 vCPU-hours.", "These runs were for 5 cuts of its faces together."]}}